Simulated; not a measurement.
{"formula": "AgV4Te8", "space_group": "R-3m", "property": "relaxed structure and formation energy", "method": {"name": "r²SCAN+rVV10", "program": "dft"}, "notes": ["A learned potential took the relaxation's first steps, and DFT finished it. No distortion of lower symmetry was looked for, except any that an order of spins or orbitals brings, so the crystal may be unstable against one.", "The values with spin–orbit coupling rest on a further run, with no atom moved and the spins started along c. All the others leave it out.", "The hull is built from a list of measured and predicted phases of these elements, in the same method. Most of those were relaxed by a learned potential and then loosely by DFT, which in a few left the potential's cell as it was.", "In our tests the cohesive energies of 22 transition metals missed by 0.4 eV per atom on average, and a compound carries its elements' errors in proportion.", "A label such as V1 counts that element's sites, in the structure's order.", "The formation energy is relative to fcc Ag, bcc V and trigonal Te.", "r²SCAN+rVV10 can give a metal moments that are too large, or that the real one lacks, and can choose the wrong order."], "caution": "Some of these results are doubtful; see the notes after them.", "values": {"formation_energy_eV_per_atom": -0.381, "energy_above_hull_meV_per_atom": 123, "cohesive_energy_eV_per_atom": 3.68, "band_gap_eV": 0.0, "states_at_fermi_level_per_eV_per_atom": 0.36, "unenhanced_sommerfeld_coefficient_mJ_per_K2_per_mol_of_atoms": 0.84, "density_g_per_cm3": 6.4, "volume_Å3_per_atom": 26.58, "magnetic_order": "antiferromagnetic", "kind_of_order_is_decided_in_this_method": true, "net_moment_μB_per_formula_unit": 0.0, "formation_energy_with_spin_orbit_eV_per_atom": -0.377, "band_gap_with_spin_orbit_eV": 0.0, "states_at_fermi_level_with_spin_orbit_per_eV_per_atom": 0.39, "dimensions_of_bonding": 3, "is_polar": false, "nearest_neighbours_Å": {"V–Te": 2.71, "Ag–Te": 2.91}, "neighbours": {"Ag": "6 Te at 2.91 Å [AgTe₆ octahedron, angles 79 to 101°]", "V1": "6 Te at 2.71 Å [VTe₆ octahedron, angles 85 to 95°]", "V2": "6 Te at 2.73 Å [VTe₆ octahedron, angles 85 to 95°]", "Te1": "3 V at 2.73 Å", "Te2": "3 V (1 at 2.71 and 2 at 2.73 Å) and 1 Ag at 2.91 Å"}, "shortest_distances_of_other_pairs_Å": {"V–V": 3.68}, "lowest_mixture_of_other_formulas": [{"formula": "VTe2", "space_group": "Pa-3", "share_of_atoms": 0.923, "formation_energy_eV_per_atom": -0.547, "structure_is_by_analogy": true}, {"formula": "Ag", "share_of_atoms": 0.077}], "energy_above_that_mixture_meV_per_atom": 123}, "structure": {"cell": {"a": 7.365, "c": 22.071}, "sites": [["Ag", "3a", 0, 0, 0], ["V", "3b", 0, 0, 0.5], ["V", "9d", 0.5, 0, 0.5], ["Te", "6c", 0, 0, 0.2443], ["Te", "18h", 0.1681, 0.8319, 0.0893]], "relaxed_in": "r²SCAN+rVV10", "before_relaxation": {"source": "a calculated one from the Alexandria database", "space_group": "R-3m", "cell": {"a": 7.438, "c": 22.77}, "sites": [["Ag", "3a", 0, 0, 0], ["V", "3b", 0, 0, 0.5], ["V", "9d", 0.5, 0, 0.5], ["Te", "6c", 0, 0, 0.2411], ["Te", "18h", 0.1662, 0.8338, 0.0925]]}}, "notes_on_the_results": {"notes": ["The states at the Fermi level are averaged over about 0.1 eV. Its bands overlap so little that this average may be what gives it most of them, so they and the Sommerfeld coefficient are only rough.", "Through its 6 Te, Ag shares edges with 6 V, and corners with 6 V. Through its 6 Te, V1 shares edges with 6 V, and corners with 6 Ag. Through its 6 Te, V2 shares edges with 2 Ag and 6 V.", "Another structure of this formula, one from Alexandria in space group F-43m, lies 53 meV per atom below the crystal. That structure has a formation energy of −0.434 eV per atom and 26.0 Å³ per atom, and is listed with 13 atoms in its primitive cell. On its own mesh of k-points, that structure's gap is zero in r²SCAN+rVV10 (a full calculation may find another magnetic order, and a gap that differs by about 1 eV).", "Any gap is under 0.05 eV, as the valence and conduction bands touch or nearly do. They are at most 0.01 eV apart.", "With spin–orbit coupling any gap is at most 0.04 eV."], "on_the_method": {"known_error": "On compounds with a large volume per atom in our tests, it missed measured formation enthalpies by 0.06 eV per atom and volumes by 1.7% on average. Its competing phases and elements may have used any of our builds. Put on one zero, their energies agreed within 0.13 meV per atom in nine of ten, but about one magnetic run in fifty ended in another state."}}, "run_times": {"relaxation_and_ground_state": ["The learned potential PET-OMat, first guess at the structure, which DFT may not use (13 atoms): 7 s on 4 vCPUs (Intel Xeon).", "r²SCAN+rVV10 single point, 2 runs (13 atoms): 14 s (100 k-points, light settings) and 23 s (36 k-points, spin-polarised) on 4 vCPUs (Intel Xeon).", "r²SCAN+rVV10 single point, 13 runs (spin-polarised): from 7 s (13 atoms, 100 k-points, light settings) to 2.1 min (26 atoms, 64 k-points, light settings) on 16 vCPUs, summing to 7.7 min.", "r²SCAN+rVV10 relaxation, 5 runs (spin-polarised): from 9 s (13 atoms, 100 k-points, 5 steps) to 54 s (26 atoms, 50 k-points, 6 steps) on 16 vCPUs, summing to 2.6 min.", "r²SCAN+rVV10 single point with band energies, 2 runs (26 atoms, 200 k-points, spin-polarised): 44 s (bands at 49 k-points) and 2.2 min (bands at 31 k-points) on 16 vCPUs.", "r²SCAN+rVV10 single point with density of states (26 atoms, 32 k-points, 256-point k-mesh for the density of states, spin-polarised): 91 s on 16 vCPUs (AMD EPYC).", "r²SCAN+rVV10+SOC single point with density of states (26 atoms, 32 k-points, 256-point k-mesh for the density of states): 9.9 min on 16 vCPUs (AMD EPYC).", "r²SCAN+rVV10+SOC single point with band energies (26 atoms, 32 k-points, bands at 9 k-points): 2.2 min on 16 vCPUs (Intel Xeon).", "Together these used 7.2 vCPU-hours."]}}